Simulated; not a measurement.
{"series": "Core levels of the products of the adsorption of Cl2 on the bare (110) faces of zinc-blende semiconductors", "what_changes": "the compound", "about": "These values are gathered from the members' own records, and the series may have further members that aren't given here. A pair of members is compared in the methods that have both. The methods disagree on it if two put it in opposite orders, each by more than any stated margin, and it's otherwise too close to tell if one is within that margin. Signs are counted likewise. A percentage is null where the mean size is within the margin. Agreement between methods doesn't show that they're right.", "quantities": [{"quantity": "Cl 2p3/2 binding energy from the clean face's vacuum level, in eV", "methods_and_checks": ["Plane-wave PAW DFT in VASP 6.6.1, as the difference of total energies with and without a core hole, corrected on a surface for the hole's periodic images. Each functional takes the same structure, which r²SCAN+rVV10 in our DFT code relaxed, mostly from a learned potential's proposal. Each element's binding energies are tied to one measured line, so the functionals' agreement on their size shows little, and it's their changes between members that test them. The runs have a frozen core, and on our test molecules r²SCAN's 2p shifts of Al, Si, P and S were on average 6 to 7% larger than all-electron PySCF's, by up to 0.6 eV, and some metals' were off by as large a share or more. A small shift whose initial- and final-state parts nearly cancel can be off by a larger one. A member with unlike atoms of an element gives the sort that its note names. Unless the quantity names an element, that atom can be of another element from one member to the next, as the one that binds comes first. Outside metals each face has its own zero, its vacuum level, so a change of binding energy between faces includes that of their potentials, and spectra wouldn't show it as it stands. Members can differ in their site and coverage, and their own records have the known errors."], "members": [{"member": "bare GaAs(110)", "note": "2p3/2 of Cl, bonded to As of the surface; its sort is unchecked against measurements", "r²SCAN": 203.68, "HSE06": 203.67, "PBEsol": 203.61}, {"member": "bare InP(110)", "note": "2p3/2 of Cl, bonded to P of the surface; its sort is unchecked against measurements", "r²SCAN": 204.32, "HSE06": 204.28, "PBEsol": 204.22}, {"member": "bare In₀.₅Ga₀.₅As(110)", "note": "2p3/2 of Cl, bonded to As of the surface; its sort is unchecked against measurements", "r²SCAN": 203.55, "HSE06": 203.54, "PBEsol": 203.47}], "agreement": {"margin": 0.1, "all methods": {"on_each_member's_sign": {"agree": 3, "disagree": 0}, "on_each_pair's_order": {"agree": 3, "disagree": 0}}, "HSE06 against r²SCAN": {"on_each_member's_sign": {"agree": 3, "disagree": 0}, "on_each_pair's_order": {"agree": 3, "disagree": 0}, "mean_difference": -0.02, "mean_absolute_difference_as_percent_of_the_mean_size": 0.0, "mean_absolute_difference_in_changes_between_members_as_percent_of_their_mean_size": 3.9}, "PBEsol against r²SCAN": {"on_each_member's_sign": {"agree": 3, "disagree": 0}, "on_each_pair's_order": {"agree": 3, "disagree": 0}, "mean_difference": -0.0833, "mean_absolute_difference_as_percent_of_the_mean_size": 0.0, "mean_absolute_difference_in_changes_between_members_as_percent_of_their_mean_size": 3.9}}}, {"quantity": "shift from free Cl2's Cl bonded to Cl, in eV", "methods_and_checks": ["Plane-wave PAW DFT in VASP 6.6.1, as the difference of total energies with and without a core hole, corrected on a surface for the hole's periodic images. Each functional takes the same structure, which r²SCAN+rVV10 in our DFT code relaxed, mostly from a learned potential's proposal. Each element's binding energies are tied to one measured line, so the functionals' agreement on their size shows little, and it's their changes between members that test them. The runs have a frozen core, and on our test molecules r²SCAN's 2p shifts of Al, Si, P and S were on average 6 to 7% larger than all-electron PySCF's, by up to 0.6 eV, and some metals' were off by as large a share or more. A small shift whose initial- and final-state parts nearly cancel can be off by a larger one. A member with unlike atoms of an element gives the sort that its note names. Unless the quantity names an element, that atom can be of another element from one member to the next, as the one that binds comes first. Outside metals each face has its own zero, its vacuum level, so a change of binding energy between faces includes that of their potentials, and spectra wouldn't show it as it stands. Members can differ in their site and coverage, and their own records have the known errors."], "members": [{"member": "bare GaAs(110)", "note": "2p3/2 of Cl, bonded to As of the surface; counted from free Cl2's Cl bonded to Cl; its sort is unchecked against measurements", "r²SCAN": -4.24, "HSE06": -4.23, "PBEsol": -4.3}, {"member": "bare InP(110)", "note": "2p3/2 of Cl, bonded to P of the surface; counted from free Cl2's Cl bonded to Cl; its sort is unchecked against measurements", "r²SCAN": -3.6, "HSE06": -3.62, "PBEsol": -3.69}, {"member": "bare In₀.₅Ga₀.₅As(110)", "note": "2p3/2 of Cl, bonded to As of the surface; counted from free Cl2's Cl bonded to Cl; its sort is unchecked against measurements", "r²SCAN": -4.37, "HSE06": -4.35, "PBEsol": -4.43}], "agreement": {"margin": 0.1, "all methods": {"on_each_member's_sign": {"agree": 3, "disagree": 0}, "on_each_pair's_order": {"agree": 3, "disagree": 0}}, "HSE06 against r²SCAN": {"on_each_member's_sign": {"agree": 3, "disagree": 0}, "on_each_pair's_order": {"agree": 3, "disagree": 0}, "mean_difference": 0.00333, "mean_absolute_difference_as_percent_of_the_mean_size": 0.4, "mean_absolute_difference_in_changes_between_members_as_percent_of_their_mean_size": 5.2}, "PBEsol against r²SCAN": {"on_each_member's_sign": {"agree": 3, "disagree": 0}, "on_each_pair's_order": {"agree": 3, "disagree": 0}, "mean_difference": -0.07, "mean_absolute_difference_as_percent_of_the_mean_size": 1.7, "mean_absolute_difference_in_changes_between_members_as_percent_of_their_mean_size": 3.9}}}, {"quantity": "shift from the substrate's own line, of a surface atom that the species has changed, in eV", "methods_and_checks": ["Plane-wave PAW DFT in VASP 6.6.1, as the difference of total energies with and without a core hole, corrected on a surface for the hole's periodic images. Each functional takes the same structure, which r²SCAN+rVV10 in our DFT code relaxed, mostly from a learned potential's proposal. Each element's binding energies are tied to one measured line, so the functionals' agreement on their size shows little, and it's their changes between members that test them. The runs have a frozen core, and on our test molecules r²SCAN's 2p shifts of Al, Si, P and S were on average 6 to 7% larger than all-electron PySCF's, by up to 0.6 eV, and some metals' were off by as large a share or more. A small shift whose initial- and final-state parts nearly cancel can be off by a larger one. A member with unlike atoms of an element gives the sort that its note names. Unless the quantity names an element, that atom can be of another element from one member to the next, as the one that binds comes first. Outside metals each face has its own zero, its vacuum level, so a change of binding energy between faces includes that of their potentials, and spectra wouldn't show it as it stands. Members can differ in their site and coverage, and their own records have the known errors."], "members": [{"member": "bare GaAs(110)", "note": "2p3/2 of surface Ga bonded to 3 As, and to Cl of the species; its sort is unchecked against measurements", "r²SCAN": 0.14, "HSE06": 0.15, "PBEsol": 0.14}, {"member": "bare InP(110)", "note": "3d5/2 of surface In bonded to 3 P, and to Cl of the species; its sort is unchecked against measurements", "r²SCAN": 0.0, "HSE06": 0.01, "PBEsol": 0.01}, {"member": "bare In₀.₅Ga₀.₅As(110)", "note": "3d5/2 of surface As bonded to 2 Ga and In, and to Cl of the species; its sort is unchecked against measurements", "r²SCAN": 1.22, "HSE06": 1.27, "PBEsol": 1.08}], "agreement": {"margin": 0.1, "all methods": {"on_each_member's_sign": {"agree": 2, "disagree": 0, "too_close_to_tell": 1}, "on_each_pair's_order": {"agree": 3, "disagree": 0}}, "HSE06 against r²SCAN": {"on_each_member's_sign": {"agree": 2, "disagree": 0, "too_close_to_tell": 1}, "on_each_pair's_order": {"agree": 3, "disagree": 0}, "mean_difference": 0.0233, "mean_absolute_difference_as_percent_of_the_mean_size": 5.1, "mean_absolute_difference_in_changes_between_members_as_percent_of_their_mean_size": 3.3}, "PBEsol against r²SCAN": {"on_each_member's_sign": {"agree": 2, "disagree": 0, "too_close_to_tell": 1}, "on_each_pair's_order": {"agree": 3, "disagree": 0}, "mean_difference": -0.0433, "mean_absolute_difference_as_percent_of_the_mean_size": 11.0, "mean_absolute_difference_in_changes_between_members_as_percent_of_their_mean_size": 12.3}}}]}